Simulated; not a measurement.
{"subject": "Diffusion of one W adatom on one layer of pseudomorphic Pd on Cu(111)", "series": ["Adatoms on one layer of pseudomorphic Pd on Cu(111), in which the adatom changes", "W adatoms on Cu(111), with a pseudomorphic cap beneath them, in which the cap changes"], "substrate": "The cell has Cu₄₈Pd₁₆ and one adatom, in 10.07 × 10.07 Å at 60°, and is 21.7 Å high. It was cut from the fcc crystal (a = 3.561 Å in r²SCAN+rVV10), with close-packed rows along x, and its lowest 32 atoms are held. The added element's arrangement is a chosen model, begun on the sites that continue the metal's own stacking, and wasn't compared with others, such as mixed, clustered or misfitted ones. The clean slab was relaxed in each semilocal method, also from one random shake, which found nothing lower by over 0.02 eV. No other reconstruction was tried, whatever the real face does.", "method": {"r²SCAN+rVV10": "Plane-wave PAW in the DFT code, with a cutoff of 450 eV (the middle of a smooth one), 3 × 3 k-points centred on Γ, Gaussian smearing of 0.15 eV extrapolated to zero, and a dipole correction. Sites and saddles were run without spin, unless a test of each found a lower magnetic state. Each site and saddle is converged to 0.03 eV/Å on DFT's own forces, and each saddle's DFT curvature along its path is negative or nearly zero, unless a doubt says otherwise. Forces had an SCF tolerance of 1e-6 eV an atom, which is looser than the default. Each energy had the default, and the program's search for lower electronic states.", "PBEsol": "Converged in the same way at its own lattice constant (+0.1%), with a cutoff of 420 eV. Its points began at r²SCAN+rVV10's, and it had no search of its own for other sites or paths.", "RPBE": "Converged in the same way at its own lattice constant (+3.2%), with a cutoff of 420 eV. Its points began at r²SCAN+rVV10's, and it had no search of its own for other sites or paths.", "search": "The learned potential PET-MAD-S v1.6.0, corrected to this case's 9 r²SCAN+rVV10 points, proposed the structures. From 6 unlike places it found 0 sites and traced 0 paths between sites. Exchange with the surface's atoms isn't covered. Every energy here is DFT's, but which sites a saddle joins, and the stability of each point in other directions, rest on that corrected potential.", "left_out": "The energies have no zero-point or thermal part, and no spin–orbit coupling. The cell is neutral, and the surface has no defects but those named."}, "known_errors": ["No measurement on a strained, capped, alloyed or partly covered metal was compared. Against 87 measured barriers on flat faces, mostly of metals, r²SCAN+rVV10's median error is 26% (0.08 eV), more often too high than too low, which misses our mark of 20%. Between cases that share an adatom or a substrate and differ by over 0.1 eV, it has the right order in 169 of 186 pairs, with a mean error of 47% of the mean difference. The measurements have errors too, and those of different laboratories sometimes differ severalfold. On the 67 that all three have, the median errors are 25% in r²SCAN+rVV10, 26% in PBEsol and 19% in RPBE.", "Against 26 measured adsorption energies of metal atoms, nearly all on metals, r²SCAN+rVV10's median error is 26% (0.53 eV; always guessing the measured median gives 15%), and it binds too strongly in 21. That misses our mark of 10%.", "A harder search from other starts, begun on another potential, was made for 24 random cases of this sort. It changed none of 31 barriers by over 0.03 eV, and 2 more had a value in only one of the searches. Rearranged structures are only met by chance, and it met one over 0.1 eV below the usual search's lowest in 1 of those cases. In one its lowest site was 1.6 eV (20%) higher.", "In 15 random cases on flat metals, two more layers with a finer k-mesh and more vacuum changed barriers by a mean of 0.01 eV (2% of their mean size) and at most 0.03 eV, and adsorption energies by a mean of 0.04 eV (1% or less of their mean size) and at most 0.14 eV. In 1 case the larger cell gave no barrier. In one more the two cells' lowest sites were unlike structures, 2.8 eV apart.", "In 11 random cases on flat metals, a wider cell changed barriers by a mean of 0.01 eV (3% of their mean size) and at most 0.07 eV, and adsorption energies by a mean of 0.04 eV (1% of their mean size) and at most 0.11 eV. In one more the two cells' lowest sites were unlike structures, 1.1 eV apart."], "meanings": "An adsorption energy is from the clean slab and the free atom, and is negative where the atom binds. A barrier for hopping is the highest saddle on the lowest route that was found from the adatom's lowest site to a copy of it, less that site's energy. A structure counts as rearranged, and not as a site, if an atom of the slab has left its place, or if the adatom lies over 2 Å below where it would touch the slab from above (by covalent radii).", "energies_eV": {"adsorption energy in the rearranged structure": {"r²SCAN+rVV10": -7.413, "PBEsol": -7.496, "RPBE": -5.992}}, "not_found": ["r²SCAN+rVV10 has no barrier for hopping in the easiest direction, as the starts that were followed sank or reacted on the learned potential. That is no proof that DFT has no site on the surface."], "agreement_between_methods": ["They agree on the sign of each energy that more than one of them gives."], "sites_and_saddles_in_r²SCAN+rVV10": {"rearranged structure": {"nearest_neighbours_A": "1 Pd at 2.41, 1 Cu at 2.46, 1 Pd at 2.47, 1 Pd at 2.53, 1 Pd at 2.57, 1 Pd at 2.72, 1 Pd at 2.76, 1 Pd at 2.80, 1 Pd at 2.83", "height_over_the_clean_slab's_outermost_atom_A": 0.18, "most_displaced_atom_of_the_slab": "Pd, by 3.52 Å, with its neighbours 1 Cu at 2.55, 1 Cu at 2.57, 2 Pd at 2.66, 1 Pd at 2.71, 1 Pd at 2.72, 1 W at 2.76, 1 Cu at 2.78, 1 Pd at 2.81 Å", "adatom's_Bader_charge_e": 1.21, "adatom's_Hirshfeld_moment_muB": 0.0, "change_in_the_work_function_eV": -0.48, "atoms_around_the_adatom_A": "W 0.00 0.00 0.00; Pd 0.62 -1.25 1.96; Cu 0.29 -0.06 -2.44; Pd 0.58 1.41 1.94; Pd -2.20 1.25 -0.14; Pd -2.14 -1.42 -0.15; Pd 0.17 2.69 -0.32; Pd 2.43 1.29 -0.17; Pd 0.16 -2.79 -0.17; Pd 2.48 -1.37 -0.13; Cu -2.26 -0.08 -2.35; Cu -1.06 2.07 -2.39; Cu -1.03 -2.23 -2.35; Cu 1.50 2.12 -2.39; Cu 1.48 -2.25 -2.34; Cu 2.77 -0.06 -2.33; Pd -1.56 3.06 1.66"}}, "clean_surface": {"work_function_eV": {"r²SCAN+rVV10": 5.15, "PBEsol": 5.27, "RPBE": 4.93}, "top_layer's_d_band_centre_from_the_Fermi_level_eV": {"r²SCAN+rVV10": {"Pd": -2.6}}}, "free_atom": {"moment_muB": {"r²SCAN+rVV10": 6.0, "PBEsol": 6.0, "RPBE": 6.0}, "note": "Each is that method's lowest state, while the real atom has 4 unpaired electrons (by ASE's table)."}, "run_times": ["r²SCAN+rVV10 relaxation of a bulk metal in the DFT code (1 atoms): 8 s on 8 vCPUs (AMD EPYC).", "r²SCAN+rVV10 relaxation of a clean slab (64 atoms): 299 s on 16 vCPUs (AMD EPYC).", "search for sites and paths on the learned potential PET-MAD-S v1.6.0 (65 atoms): 538 s on 8 vCPUs (AMD EPYC).", "r²SCAN+rVV10 single points that steer the search in the DFT code, 2 runs (65 atoms): 243 to 345 s each on 16 vCPUs (Intel Xeon 6975P-C).", "search for sites and paths on the learned potential PET-MAD-S v1.6.0, corrected to the DFT points so far, 3 runs (65 atoms): 41 to 205 s each on 8 vCPUs (AMD EPYC, Intel Xeon).", "r²SCAN+rVV10 points that settle a minimum, and its search for lower states, in the DFT code, 2 runs (65 atoms): 418 to 1,890 s each on 16 vCPUs (AMD EPYC, Intel Xeon).", "r²SCAN+rVV10 single point of a clean slab, with the search for lower states, in the DFT code (64 atoms): 298 s on 16 vCPUs (AMD EPYC).", "r²SCAN+rVV10 states of a free atom in the DFT code (1 atoms): 31 s on 8 vCPUs (AMD EPYC).", "PBEsol relaxation of a bulk metal in the DFT code (1 atoms): 7 s on 8 vCPUs (AMD EPYC).", "PBEsol relaxation of a clean slab, 2 runs (64 atoms): 16 to 170 s each on 16 vCPUs (AMD EPYC).", "PBEsol single point of a clean slab, with the search for lower states, in the DFT code (64 atoms): 227 s on 16 vCPUs (AMD EPYC).", "PBEsol states of a free atom in the DFT code (1 atoms): 13 s on 8 vCPUs (AMD EPYC).", "PBEsol points that settle a minimum, and its search for lower states, in the DFT code (65 atoms): 325 s on 16 vCPUs (Intel Xeon 6975P-C).", "RPBE relaxation of a bulk metal in the DFT code (1 atoms): 6 s on 8 vCPUs (AMD EPYC).", "RPBE relaxation of a clean slab, 2 runs (64 atoms): 19 to 164 s each on 16 vCPUs (AMD EPYC).", "RPBE single point of a clean slab, with the search for lower states, in the DFT code (64 atoms): 226 s on 16 vCPUs (AMD EPYC).", "RPBE states of a free atom in the DFT code (1 atoms): 13 s on 8 vCPUs (AMD EPYC).", "RPBE points that settle a minimum, and its search for lower states, in the DFT code (65 atoms): 463 s on 16 vCPUs (Intel Xeon 6975P-C)."]}